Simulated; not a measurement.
{"material": "amorphous Ga₄₆Sn₃₉Mg₁₅ oxide", "family": "amorphous oxide semiconductors", "design": {"base": "Ga", "second": "Mg", "second_percent": 15, "third": "Sn", "third_percent": 39, "fourth": null, "fourth_percent": 0}, "nominal_atomic_percent": {"Ga": 17.56, "Mg": 5.73, "O": 61.83, "Sn": 14.89}, "method": "One cell of this glass, which learned potentials quenched from the melt and DFT then relaxed. One cell's values scatter about the glass's. Springs kept the hot anions from pairing. So fast a quench leaves more disorder than a real glass has, and the composition may really crystallise or unmix. VASP then calculated the cells in r²SCAN+rVV10 at one k-point, without spin. A cell counts as relaxed if no force is over 0.15 eV/Å. A learned potential proposes how the ions follow a strain or a field, and directions in which it slides are pinned. That can leave one cell's modulus a fifth too high. The moduli are Voigt's averages, an upper bound. Neighbours are counted within 1.32 times the cation's usual distance to its three nearest anions, and their means are over the cations. The mean bond length averages each kind of bond's median. The formation energy is from the elements' crystals and molecules, whose runs had their own cutoff and k-meshes, with no correction. The electrons' responses are plain r²SCAN's. The spectrum is of independent electrons on a finer mesh, with the empty bands raised by HSE06's shift. Tauc's line is fitted where α is 30,000 to 200,000 per cm, and no gap is given where it ends well below the cells' lowest transitions. The index is at 633 nm, from ε∞ in a finite field, with that spectrum's dispersion.", "check_against_measurements": {"summary": "Against measurements on dense films and bulk glasses of oxides and oxynitrides, this method's mean error, and its root-mean-square error in a change, were: density 1% low and 5% (45 cases); Young's modulus 18% low and 21% (29 cases); index 1% high and 3% (34 cases); dielectric constant κ 3% low and 37% (76 cases); Tauc gap 13% low and 23% (31 cases, and 1 with no value). Over amorphous materials of all sorts, they were 1% high and 2% for 50 bond lengths, and 1% high and 13% for 53 coordination numbers. No formation energy or thermal conductivity was compared.", "properties": {"density": {"bar": "met", "least_change_taken_as_resolved": "12%"}, "Young's modulus": {"bar": "missed, with an error in a change of 21% (23% among films), against a bar of 11% and 64% for predicting no change", "least_change_taken_as_resolved": "26%"}, "refractive index": {"bar": "missed, with an error in a change of 4.1% among films, against a bar of 3.5% and 19% for predicting no change", "least_change_taken_as_resolved": "7%"}, "dielectric constant κ": {"bar": "missed, with an error in a change of 37% (45% among films), against a bar of 15% and 90% for predicting no change", "least_change_taken_as_resolved": "57%"}, "mean bond length": {"bar": "missed, with an error in a change of 2.7% among films, against a bar of 2% and 22% for predicting no change", "least_change_taken_as_resolved": "4%"}, "mean coordination number": {"bar": "missed, with an error in a change of 13% (15% among films), against a bar of 10% and 69% for predicting no change", "least_change_taken_as_resolved": "17%"}}}, "atoms_in_the_cell": {"Ga": 16, "Mg": 6, "O": 60, "Sn": 15}, "density_g_per_cm3": 5.721, "youngs_modulus_gpa": 122.848, "mean_coordination": 5.351, "mean_bond_length_angstrom": 2.016, "formation_energy_ev_per_atom": -2.009, "bulk_modulus_gpa": 108.508, "shear_modulus_gpa": 46.842, "failures": [], "structure_from_the_learned_potential": {"cubic_cell_side_angstrom": 10.531, "positions_angstrom": {"Ga": [[1.335, 0.959, 9.621], [8.312, 7.411, 10.35], [5.076, 7.406, 7.183], [2.149, 7.81, 2.81], [9.466, 8.475, 2.527], [4.327, 4.662, 6.697], [7.993, 2.684, 2.556], [1.651, 2.984, 1.357], [8.827, 4.126, 5.307], [7.172, 4.38, 7.562], [8.124, 0.38, 4.552], [3.932, 5.142, 1.526], [0.239, 5.591, 2.55], [4.941, 6.509, 4.134], [1.302, 3.167, 7.381], [2.122, 7.625, 7.262]], "Mg": [[1.715, 5.22, 5.125], [10.289, 9.3, 5.389], [2.28, 5.431, 8.967], [7.969, 9.454, 7.662], [2.199, 0.017, 6.711], [7.488, 7.818, 4.983]], "O": [[1.312, 7.247, 8.977], [8.721, 8.93, 0.909], [6.663, 6.779, 3.597], [3.669, 8.803, 7.275], [3.937, 7.947, 10.135], [1.233, 1.39, 7.847], [9.172, 0.274, 8.779], [1.433, 6.381, 3.669], [1.257, 7.178, 1.259], [6.394, 0.344, 5.094], [6.921, 0.715, 7.727], [3.54, 6.298, 7.518], [8.892, 8.016, 6.259], [8.294, 3.294, 8.76], [10.023, 2.87, 6.332], [5.63, 9.538, 2.665], [5.42, 4.68, 2.541], [5.16, 2.446, 0.601], [8.209, 3.997, 1.195], [0.536, 9.045, 3.233], [9.052, 0.205, 6.128], [2.824, 9.349, 1.632], [3.636, 4.812, 10.331], [7.801, 1.092, 1.357], [8.643, 5.315, 6.741], [3.914, 1.063, 3.1], [4.391, 1.153, 8.435], [4.831, 3.155, 5.509], [2.961, 3.84, 2.495], [9.088, 1.747, 3.758], [10.414, 4.312, 4.091], [2.995, 8.989, 4.152], [10.293, 2.063, 0.044], [8.885, 8.16, 8.817], [0.643, 4.23, 8.789], [7.794, 4.211, 3.766], [5.561, 3.456, 8.042], [2.465, 2.183, 10.47], [3.067, 3.759, 7.914], [4.029, 6.902, 2.381], [1.175, 0.519, 4.914], [3.788, 5.415, 4.957], [6.719, 6.916, 0.774], [1.106, 1.77, 2.624], [3.971, 0.555, 5.907], [0.918, 6.167, 6.676], [5.421, 8.018, 5.321], [1.912, 3.311, 5.575], [9.075, 5.85, 9.672], [1.058, 8.957, 6.704], [9.192, 6.598, 2.38], [7.46, 2.961, 6.236], [0.504, 4.41, 1.158], [8.458, 9.204, 3.89], [5.966, 5.72, 6.867], [5.635, 9.945, 0.108], [6.268, 2.082, 3.06], [0.562, 10.172, 0.277], [6.12, 8.583, 8.179], [2.552, 10.041, 9.315]], "Sn": [[5.726, 0.829, 1.555], [9.786, 6.788, 7.632], [4.541, 3.034, 3.563], [4.159, 2.918, 9.491], [5.114, 8.24, 1.178], [4.76, 9.849, 4.567], [4.537, 9.698, 8.891], [5.531, 1.657, 6.703], [9.197, 0.3, 0.186], [1.847, 8.527, 10.45], [2.036, 0.034, 3.11], [9.656, 3.971, 10.115], [8.681, 1.726, 7.463], [7.369, 5.52, 2.272], [0.458, 2.354, 4.536]]}}, "structure_relaxed_by_dft": {"cubic_cell_side_angstrom": 10.512, "positions_angstrom": {"Ga": [[1.321, 0.95, 9.598], [8.267, 7.411, 10.309], [5.093, 7.388, 7.185], [2.154, 7.794, 2.808], [9.436, 8.46, 2.515], [4.332, 4.646, 6.7], [7.964, 2.683, 2.555], [1.629, 2.968, 1.337], [8.818, 4.127, 5.294], [7.174, 4.375, 7.557], [8.101, 0.382, 4.544], [3.901, 5.146, 1.525], [0.249, 5.591, 2.531], [4.94, 6.483, 4.128], [1.293, 3.163, 7.348], [2.139, 7.601, 7.229]], "Mg": [[1.716, 5.19, 5.1], [10.27, 9.287, 5.374], [2.271, 5.412, 8.943], [7.983, 9.438, 7.651], [2.186, 0.016, 6.697], [7.485, 7.788, 4.981]], "O": [[1.302, 7.222, 8.949], [8.661, 8.929, 0.909], [6.659, 6.788, 3.572], [3.687, 8.794, 7.24], [3.923, 7.922, 10.112], [1.205, 1.382, 7.821], [9.175, 0.281, 8.775], [1.421, 6.381, 3.68], [1.271, 7.136, 1.247], [6.378, 0.333, 5.114], [6.915, 0.714, 7.742], [3.555, 6.283, 7.522], [8.884, 7.997, 6.256], [8.286, 3.275, 8.749], [10.016, 2.864, 6.308], [5.614, 9.527, 2.679], [5.397, 4.684, 2.544], [5.163, 2.456, 0.603], [8.182, 3.991, 1.18], [0.539, 9.032, 3.202], [9.036, 0.203, 6.125], [2.836, 9.329, 1.617], [3.621, 4.798, 10.307], [7.771, 1.095, 1.359], [8.649, 5.308, 6.737], [3.889, 1.078, 3.083], [4.378, 1.153, 8.419], [4.843, 3.147, 5.512], [2.926, 3.843, 2.494], [9.074, 1.743, 3.746], [10.404, 4.302, 4.066], [2.985, 8.976, 4.15], [10.28, 2.064, 0.059], [8.925, 8.177, 8.815], [0.629, 4.227, 8.767], [7.771, 4.217, 3.758], [5.553, 3.465, 8.045], [2.474, 2.16, 10.448], [3.052, 3.747, 7.898], [4.013, 6.9, 2.39], [1.163, 0.503, 4.903], [3.778, 5.377, 4.941], [6.675, 6.909, 0.758], [1.09, 1.754, 2.609], [3.953, 0.569, 5.894], [0.942, 6.128, 6.658], [5.42, 7.995, 5.317], [1.933, 3.28, 5.532], [9.02, 5.84, 9.632], [1.056, 8.932, 6.69], [9.169, 6.586, 2.355], [7.454, 2.945, 6.228], [0.498, 4.41, 1.134], [8.45, 9.182, 3.899], [5.984, 5.714, 6.829], [5.597, 9.944, 0.121], [6.239, 2.088, 3.081], [0.557, 10.141, 0.302], [6.133, 8.562, 8.198], [2.535, 10.01, 9.276]], "Sn": [[5.697, 0.839, 1.573], [9.799, 6.776, 7.633], [4.504, 3.047, 3.575], [4.154, 2.913, 9.476], [5.089, 8.239, 1.183], [4.747, 9.817, 4.584], [4.529, 9.685, 8.872], [5.531, 1.648, 6.696], [9.176, 0.304, 0.202], [1.838, 8.502, 10.424], [2.035, 0.032, 3.095], [9.631, 3.974, 10.097], [8.684, 1.722, 7.453], [7.349, 5.513, 2.254], [0.457, 2.341, 4.513]]}}, "run_times": ["melt and quench on the learned potential PET-MAD-S 1.6 (with VASP's single points, to correct its pressure), 6 runs (97 to 102 atoms): 2,419 to 3,836 s each on 16 vCPUs (AMD EPYC, Intel Xeon).", "r²SCAN+rVV10 relaxation in VASP, 6 runs (97 to 102 atoms): 813 to 3,408 s each on 16 vCPUs (AMD EPYC, Intel Xeon).", "r²SCAN response to a field in VASP, 4 runs (100 to 102 atoms): 2,141 to 2,983 s each on 16 vCPUs (AMD EPYC).", "r²SCAN+rVV10 force constants in VASP, 4 runs (100 to 102 atoms): 1,217 to 1,606 s each on 16 vCPUs (AMD EPYC, Intel Xeon).", "r²SCAN+rVV10 elastic constants in VASP, 6 runs (97 to 102 atoms): 2,007 to 3,333 s each on 16 vCPUs (AMD EPYC, Intel Xeon).", "HSE06 levels in VASP, 4 runs (100 to 102 atoms): 287 to 467 s each on 16 vCPUs (AMD EPYC, Intel Xeon).", "r²SCAN optical spectrum in VASP, 4 runs (100 to 102 atoms): 1,392 to 2,362 s each on 16 vCPUs (AMD EPYC)."]}